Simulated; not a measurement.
{"formula": "LuGa2", "space_group": "Imma", "property": "surface energy and work function", "of": {"face": "(1 0 3)", "termination": "Lu, with 2 Ga at 0.36 Å beneath it as cut"}, "method": {"name": "r²SCAN on a slab", "program": "dft", "known_error": "In our r²SCAN tests, work functions were 0.2 eV too low on average and up to 0.7 (37 faces of 16 crystals), and five elements' mean surface energies within 21% of measurement; compounds' are untested."}, "notes": ["The surface stress is rough: in our test on one face of a metal, it went from 0.8 to 1.9 N/m with the mesh and the thickness.", "The cut breaks 31.7 Lu–Ga (3.02 to 3.49 Å) and 7.9 Ga–Ga (2.53 to 2.66 Å) bonds per nm², for the two new faces together.", "The slab is bare and stoichiometric. A learned potential (PET-OMat) chose its cut and starting positions, from which r²SCAN relaxed it. A reconstruction may have been missed, and no other thickness was tried."], "values": {"surface_energy_J_per_m2": 1.06, "work_function_eV": 4.06, "tensile_surface_stress_averaged_over_directions_N_per_m": 1.1, "outer_atoms_move_out_from_slab_middle_A": {"Lu": -0.32}}, "structure": {"cell": {"a": 4.152, "b": 6.812, "c": 8.028}, "sites": [["Lu", "4e", 0, 0.25, 0.0609], ["Ga", "8h", 0, 0.0505, 0.6599]], "relaxed_in": "r²SCAN", "starting_structure": "a calculated one from the Materials Project", "slab": {"atoms": 30, "thickness_A": 11.2, "surface_cell": {"a": 6.81, "b": 8.15, "gamma": 114.7}}}, "ground_state": {"method": "r²SCAN", "program": "dft", "energy_above_hull_meV_per_atom": 0, "magnetic_order": "none"}, "run_times": {"this_property": ["The learned potential PET-OMat, first guess at the structure, which DFT may not use (6 atoms): 7 s on 4 vCPUs (Intel Xeon).", "The learned potential PET-OMat, screening and relaxations of candidate slabs, 3 runs (at most 112 atoms): from 24 s (1 face) to 91 s (12 faces) on 16 vCPUs, summing to 2.6 min.", "r²SCAN relaxation in a fixed cell, 4 runs (cell with vacuum): from 28 s (24 atoms, 54 k-points, 4 steps) to 51 s (30 atoms, 36 k-points, 5 steps) on 16 vCPUs (AMD EPYC), summing to 2.5 min.", "r²SCAN single point, 7 runs: from 12 s (6 atoms, 1,856 k-points) to 98 s (18 atoms, 196 k-points, cell with vacuum) on 16 vCPUs, summing to 4.8 min.", "Together these used 2.7 vCPU-hours.", "These runs were for 4 cuts of its faces together."]}}